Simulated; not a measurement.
{"formula": "LaCuSe2", "space_group": "P2/m", "property": "relaxed structure and formation energy", "method": {"name": "r²SCAN+rVV10", "program": "dft"}, "notes": ["A learned potential took the relaxation's first steps, and DFT finished it. No distortion of lower symmetry was looked for, except any that an order of spins or orbitals brings, so the crystal may be unstable against one.", "The hull is built from a list of measured and predicted phases of these elements, in the same method. Most of those were relaxed by a learned potential and then loosely by DFT, which in a few left the potential's cell as it was.", "In our tests the cohesive energies of 22 transition metals missed by 0.4 eV per atom on average, and a compound carries its elements' errors in proportion.", "A label such as La1 counts that element's sites, in the structure's order.", "The formation energy is relative to double hcp La, fcc Cu and trigonal Se.", "r²SCAN+rVV10 puts Cu's and Ag's filled d levels too high, so such a compound's gap is typically 0.6 to 1.1 eV too narrow, and can close."], "caution": "Some of these results are doubtful; see the notes after them.", "structure": {"cell": {"a": 6.525, "b": 4.221, "c": 7.366, "beta": 90.73}, "sites": [["La", "1a", 0, 0, 0], ["La", "1f", 0, 0.5, 0.5], ["Cu", "2m", 0.3601, 0, 0.3358], ["Se", "2m", 0.2651, 0, 0.6644], ["Se", "2n", 0.2658, 0.5, 0.1744]], "relaxed_in": "r²SCAN+rVV10", "before_relaxation": {"source": "a calculated one from the Alexandria database", "space_group": "P2/m", "cell": {"a": 6.578, "b": 4.264, "c": 7.436, "beta": 90.77}, "sites": [["La", "1a", 0, 0, 0], ["La", "1f", 0, 0.5, 0.5], ["Cu", "2m", 0.359, 0, 0.3346], ["Se", "2m", 0.2635, 0, 0.6636], ["Se", "2n", 0.2614, 0.5, 0.174]]}}, "values": {"formation_energy_eV_per_atom": -1.446, "energy_above_hull_meV_per_atom": 102, "cohesive_energy_eV_per_atom": 4.89, "band_gap_eV": 1.32, "gap_is_direct": false, "least_direct_gap_eV": 1.45, "density_g_per_cm3": 5.9, "volume_Å3_per_atom": 25.36, "magnetic_order": "none", "dimensions_of_bonding": 3, "is_polar": false, "nearest_neighbours_Å": {"Cu–Se": 2.45, "La–Se": 2.98}, "neighbours": {"La1": "6 Se (4 at 3.01 and 2 at 3.03 Å) and 2 Cu at 3.39 Å [LaSe₆ octahedron]", "La2": "6 Se at 2.98 Å and 4 Cu at 3.39 Å [LaSe₆ octahedron]", "Cu": "4 Se (1 at 2.45, 2 at 2.50 and 1 at 2.51 Å), 1 Cu at 3.01 Å and 3 La at 3.39 Å [CuSe₄ tetrahedron, angles 104 to 115°]", "Se1": "2 Cu at 2.45 and 2.51 Å (75° apart) and 3 La (2 at 2.98 and 1 at 3.03 Å)", "Se2": "2 Cu at 2.50 Å (115° apart) and 3 La (1 at 2.98 and 2 at 3.01 Å)"}, "lowest_mixture_of_other_formulas": [{"formula": "La10Se19", "space_group": "P4_2/n", "share_of_atoms": 0.725, "formation_energy_eV_per_atom": -2.102, "structure_is_from": "the Materials Project"}, {"formula": "Cu", "share_of_atoms": 0.212}, {"formula": "Cu3Se2", "space_group": "P-42_1m", "share_of_atoms": 0.062, "formation_energy_eV_per_atom": -0.182, "structure_is_from": "the Materials Project"}], "energy_above_that_mixture_meV_per_atom": 89}, "measured": ["Measured on CuLaSe2 (monoclinic, P21/c): density 6.65 g/cm³ (X-ray).", "Measured on LaCuSe2 (P21/c): volume 23.06 Å³/atom (diffraction)."], "notes_on_the_results": {"notes": ["Through its 6 Se, La1 shares edges with 6 La and 2 Cu, and corners with 8 Cu. Through its 6 Se, La2 shares edges with 6 La and 4 Cu, and corners with 4 Cu. Through its 4 Se, Cu shares edges with 3 La and 1 Cu, and corners with 6 La and 2 Cu (Cu–Se–Cu 115°).", "The crystal lies 102 meV per atom above another structure of this formula, a measured one (COD 1532579) in space group P2_1/c. That structure has a formation energy of −1.548 eV per atom and 23.0 Å³ per atom, and is listed with 16 atoms in its primitive cell. On its own mesh of k-points, that structure's gap is 1.2 eV in r²SCAN+rVV10.", "No moments survive from a start with parallel spins.", "The band gap is indirect, from Γ to the zone-boundary point k = (0.5, 0.5, −0.5). The least direct gap lies at the zone-boundary point k = (0.5, 0.5, −0.5). Here k is in the reciprocal axes of the conventional cell."], "on_the_method": {"known_error": "On compounds with a large volume per atom in our tests, it missed measured formation enthalpies by 0.06 eV per atom and volumes by 1.7% on average. Its competing phases and elements may have used any of our builds. Put on one zero, their energies agreed within 0.13 meV per atom in nine of ten, but about one magnetic run in fifty ended in another state."}}, "run_times": {"relaxation_and_ground_state": ["The learned potential PET-MAD, first guess at the structure, which DFT may not use (8 atoms): 13 s on 4 vCPUs (AMD EPYC).", "r²SCAN+rVV10 single point, 2 runs (8 atoms): 18 s (48 k-points, spin-polarised) and 22 s (180 k-points) on 4 vCPUs.", "r²SCAN+rVV10 relaxation (8 atoms, 48 k-points, 6 steps): 16 s on 4 vCPUs (AMD EPYC).", "r²SCAN+rVV10 single point with band energies (8 atoms, 48 k-points, bands at 101 k-points): 9 s on 16 vCPUs (AMD EPYC).", "r²SCAN+rVV10 single point with band energies (8 atoms, 48 k-points, bands at 10 k-points): 13 s on 4 vCPUs (AMD EPYC).", "Together these used 7.9 vCPU-minutes."]}}